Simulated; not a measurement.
{"series": "Sn in place of Zn at the dislocations of ZnTe", "what_changes": "the dislocation", "about": "These values are gathered from the members' own records, and the series may have further members that aren't given here. A pair of members is compared in the methods that have both. The methods disagree on it if two put it in opposite orders, each by more than any stated margin, and it's otherwise too close to tell if one is within that margin. Signs are counted likewise. A percentage is null where the mean size is within the margin. Agreement between methods doesn't show that they're right.", "quantities": [{"quantity": "the binding energy at the best place found, with the Fermi level at mid-gap unless a note says otherwise, in eV (positive for attraction)", "methods_and_checks": ["Plane-wave PAW DFT, on periodic arrays of dislocations 1 to 4 nm apart. r²SCAN relaxed the structures, and the other methods are single points. This kind of calculation missed its small check against measurements. In Si, r²SCAN binds neutral O 44% and neutral B 90% more strongly than measured, and neutral Au 53% more weakly, though measurements average over sites. A weaker check of sites, mostly against images of nitride alloys, passed with 9 of 10: in eight cases in GaN, AlN and diamond (four from one experiment) r²SCAN puts the solute on the observed side of the core, as its size alone would, and in GaN it picks the dislocation that gathers more Al, but not the one that gathers more Mg. Binding energies in other hosts, and the charge levels, are unchecked."], "members": [{"member": "30° Shockley partial (Te core)", "note": "Its charge is +1 at the core and 0 in the perfect crystal. Its record lists doubts."}, {"member": "30° Shockley partial (Zn core)", "r²SCAN": 1.45, "HSE06": 1.45, "dielectric-dependent r²SCAN hybrid": 1.49}, {"member": "perfect screw dislocation (glide set)", "r²SCAN": 1.54, "HSE06": 1.56, "dielectric-dependent r²SCAN hybrid": 1.58}]}]}